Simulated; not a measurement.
{"formula": "FeRhGa2", "space_group": "P4/mmm", "property": "altermagnetism and spin splitting", "method": {"name": "r²SCAN", "program": "dft", "known_error": "Its classing of a given order agreed with a second analysis for all 137 antiferromagnets in our tests, so it is as sure as the calculated order and structure."}, "notes": ["In the calculated order, spins are opposed in all of the Fe–Fe pairs at 2.89 Å and in none at 4.09 Å. The real crystal's pattern can be another.", "The remaining notes are on the crystal's structure and ground state.", "r²SCAN puts the magnetic metals Cr, Fe and Co too low in energy beside many of their compounds, so one that has been made can seem unstable, most of all where that element is among its competing phases.", "r²SCAN can give a metal moments that are too large, or that the real one lacks, and can choose the wrong order."], "caution": "The crystal's structure or ground state is in some doubt; see the notes after the results.", "values": {"is_altermagnet": false, "largest_spin_moment_within_a_sphere_μB": 2.37}, "structure": {"cell": {"a": 2.893, "c": 6.316}, "sites": [["Fe", "1a", 0, 0, 0], ["Rh", "1b", 0, 0, 0.5], ["Ga", "2h", 0.5, 0.5, 0.2488]], "relaxed_in": "r²SCAN", "starting_structure": "a calculated one from the Alexandria database"}, "ground_state": {"method": "r²SCAN", "program": "dft", "energy_above_hull_meV_per_atom": 116, "magnetic_order": "antiferromagnetic"}, "notes_on_the_results": {"notes": ["It isn't an altermagnet, since a translation takes one spin's atoms to the other's, which makes the two spins' bands the same at every k-point. None of the orders that were searched is one.", "The remaining notes are on the crystal's structure and ground state.", "Another structure of this formula, one built by analogy with a form of RuRhGa₂, in space group I4/mmm, lies 7 meV per atom below the crystal."]}}